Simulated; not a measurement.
{"fragment": "CH3N(CH)CH", "formula": "C3H5N", "face": "RhAl(110)", "about": "Part of a network of reactions for the thermal atomic layer deposition of RhAl on itself. The slab was cut from the crystal at rev-vdW-DF2's lattice (a = 2.990 Å), and is 6.4 Å thick, with its lowest 50% of atoms held and Al and Rh outermost. In rev-vdW-DF2 it had the lowest surface energy of 8 endings of 5 low-index faces that aren't polar, each in its smallest cell, at chemical potentials midway between those of the film's equilibria with its two neighbouring solids. In rev-vdW-DF2's tests of this slab with Cl, CO and an adatom, a finer k-mesh than the energies' moved an energy of adsorption by up to 0.04 eV (2.3%), a wider cell (where the site was the same) by 0.009 eV (0.5%), and more held layers by 0.06 eV (3.7%), where the percentages are of those energies' mean size.", "method": "Plane-wave PAW DFT. rev-vdW-DF2 made the structures and vibrations, from starts that learned potentials proposed, and r²SCAN+rVV10, optB88-vdW and RPBE are single points on those structures. optB88-vdW is close kin to rev-vdW-DF2, so their agreement shows little, and RPBE has no dispersion, so it binds large fragments too weakly. A star marks what is adsorbed. Each fragment is alone in its cell on a clean face, where a film that grows is crowded and rough. Energies are electronic, with no zero-point energy unless they say so. The slab is Al32Rh32, with its lowest 32 atoms held, in a cell of 1.01 nm² by 25 Å, with a dipole correction. Its k-mesh is 2×2 shifted for structures and 3×3 for energies, which are extrapolated from a Gaussian smearing of 0.2 eV. Each energy had a search for lower electronic states. rev-vdW-DF2's also tested for a magnet, and the other methods have spin only where it found one. Free molecules and solids were relaxed in rev-vdW-DF2 too, in cells and meshes of their own, and each method has one cutoff for them and the slab. Atoms count as bonded within 1.22 times the sum of their covalent radii plus 0.1 Å, and hollows of different stacking aren't told apart. Wavenumbers are with the slab held still, so by the reduced mass the stretch of a bond to one of its atoms is too low, by up to about half where that atom is much the lighter.", "search": "The learned potential PET-MAD relaxed 112 starts, which were made by docking it at random sites. It then tried 64 changes to the lowest. Another learned potential relaxed 144 more starts. DFT relaxed 4 of the proposed structures.", "known_errors": ["Against 9 binding energies of H, O and small molecules on Ru, Rh and Ir, derived from measurements, the mean absolute error was 0.33 eV (29% of the mean size) in rev-vdW-DF2, 0.49 (43%) in r²SCAN+rVV10, 0.33 (29%) in optB88-vdW and 0.29 (25%) in RPBE. In rev-vdW-DF2, all of them were too strong. RPBE's error is mostly that of NH₃ and two alkanes, which it binds too weakly or not at all. In rev-vdW-DF2, 7 differences between them of over 0.2 eV (0.61 on average) were 25% off, and 100% had the right sign. So rev-vdW-DF2 missed our pass mark (0.2 eV and 25%, with differences under 50% off and 85% right in sign). Trends between faces are barely tested. No measured case had a halogen, a precursor or a large ligand, or was on Mo or a compound.", "A random 75 early fragments were searched again, about three times as hard and from another seed. In rev-vdW-DF2 that found a state over 0.1 eV lower (3% of a mean formation energy) in 6 of them, by at most 0.8 eV. The larger ones among them had had about 50 to 65 starts on PET-MAD, where later ones have 112."], "first_starts_that_became_something_else_on_PET-MAD": {"cyclo[CHCHN(CH3)]*": 7}, "formation_energy_eV": {"reaction": "3 CH4(g) + NH3(g) → CH3N(CH)CH* + 5 H2(g)", "rev-vdW-DF2": 3.85, "r²SCAN+rVV10": 4.32, "optB88-vdW": 3.85, "RPBE": 5.17, "range": "1.32 eV, 31% of their mean size (0.47 eV without RPBE)", "signs": "agree"}, "in_rev-vdW-DF2": {"bonded": "C to 1 Al and 1 Rh; C to 1 Rh", "bonds_to_the_slab_Å": {"C1–Al(s)": [2.06], "C1–Rh(s)": [2.15], "C4–Rh(s)": [1.99]}, "own_bonds_Å": {"C1–H2": 1.1, "C1–N3": 1.42, "N3–C4": 1.33, "C4–H5": 1.1, "N3–C6": 1.47, "C6–H7": 1.1, "C6–H8": 1.09, "C6–H9": 1.1}, "bader_charge_e": -0.68, "bader_charges_e": {"C1": -0.33, "H2": 0.0, "N3": -1.14, "C4": 0.34, "H5": 0.03, "C6": 0.32, "H7": 0.04, "H8": 0.03, "H9": 0.04}, "work_function_eV": {"clean": 5.05, "with_it": 3.99}, "d_band_centre_of_the_bonded_atoms_when_clean_eV": -1.61, "largest_move_of_a_slab_atom_Å": 0.13, "wavenumbers_cm-1": "70 129 150 200 264 287 331 505 606 695 704 798 884 1028 1095 1114 1234 1308 1378 1428 1434 1466 2950 2996 3014 3019 3054", "poses_and_their_eV_above_it_on_the_structures_mesh": [["C to 1 Al and 1 Rh; C to 1 Rh", 0.0], ["C to 1 Al and 1 Rh (×2)", 0.1], ["C to 1 Rh (×2)", 0.11], ["C to 1 Al and 2 Rh (×2); N to 1 Al", 0.23]], "structure_Å": "C1 0.00 0.00 1.62; H2 -0.13 -0.88 2.27; N3 0.15 1.16 2.44; C4 0.40 2.35 1.90; H5 0.57 3.13 2.65; C6 0.11 0.96 3.89; H7 0.88 0.23 4.18; H8 0.29 1.91 4.40; H9 -0.88 0.56 4.18; Al(s) 1.36 0.00 0.07; Rh(s) -1.29 0.15 -0.09; Rh(s) 0.39 2.58 -0.08"}, "run_times": ["a search for a fragment's poses with the learned potential PET-MAD (73 atoms): 246 s on 16 vCPUs (AMD EPYC).", "relaxations with a learned potential, and not DFT (73 atoms): 17 s on one shared H100.", "rev-vdW-DF2 relaxation of a slab, 5 runs (64 to 73 atoms): 21 to 133 s each on 16 vCPUs (AMD EPYC, Intel Xeon).", "rev-vdW-DF2 single point on a slab, with a search for lower electronic states, 4 runs (64 to 73 atoms): 12 to 227 s each on 16 vCPUs (AMD EPYC).", "r²SCAN+rVV10 single point on a slab, with a search for lower electronic states, 2 runs (64 to 73 atoms): 72 to 89 s each on 16 vCPUs (AMD EPYC).", "optB88-vdW single point on a slab, with a search for lower electronic states, 2 runs (64 to 73 atoms): 21 to 185 s each on 16 vCPUs (AMD EPYC, Intel Xeon).", "RPBE single point on a slab, with a search for lower electronic states, 2 runs (64 to 73 atoms): 18 to 27 s each on 16 vCPUs (AMD EPYC).", "rev-vdW-DF2 force constants of an adsorbate by finite differences in the DFT code, 2 runs (73 atoms): 274 to 279 s each on 16 vCPUs (AMD EPYC)."]}